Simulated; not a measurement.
{"formula": "In2TeO6", "space_group": "P321", "property": "second-order optical susceptibility", "method": {"name": "r²SCAN perturbation theory to third order, for the electrons at low frequency with the ions held", "program": "The DFT code, with our own scripts for the figures over directions", "known_error": "In our tests on 17 crystals with gaps over 1.5 eV in r²SCAN, a main entry was typically 15% from the one measured with infrared light and at worst 3 times it, in NaNO₂, and small entries were far rougher."}, "notes": ["The response has local fields but no excitons, and keeps r²SCAN's own gap, which is about 2.1 eV on its k-mesh, though a mesh can miss the band edges.", "d is half of χ⁽²⁾, in Voigt's notation with x along a and z along c. Symmetry, and Kleinman's at low frequency, gives the entries that aren't listed, and all change sign in the inverted crystal.", "A powder's d is Kurtz and Perry's root mean square over orientations, which ignores phase matching. The largest d is a size, without its sign.", "Miller's ratio is the powder's d over the cube of the mean linear susceptibility.", "The values leave out spin–orbit coupling.", "The remaining notes are on the crystal's structure and ground state.", "The gap of an oxide of Zn, Cd, In or tetravalent Sn in r²SCAN is often half the real one."], "values": {"powder_d_pm_per_V": 0.19, "largest_d_with_pump_and_harmonic_polarised_alike_pm_per_V": 0.27, "light_polarised_for_that_d": "along a", "d_pm_per_V": {"d11": -0.27}, "refractive_indices_for_light_polarised": {"across c": 2.02, "along c": 1.97}, "miller_ratio_pm_per_V": 0.007}, "structure": {"cell": {"a": 8.923, "c": 4.845}, "sites": [["In", "3e", 0.3698, 0, 0], ["In", "3f", 0.7065, 0, 0.5], ["Te", "1a", 0, 0, 0], ["Te", "2d", "1/3", "2/3", 0.4913], ["O", "6g", 0.0864, 0.2059, 0.2194], ["O", "6g", 0.1285, 0.5887, 0.2677], ["O", "6g", 0.2206, 0.46, 0.7148]], "relaxed_in": "r²SCAN", "starting_structure": "a calculated one from the Materials Project"}, "ground_state": {"method": "r²SCAN", "program": "dft", "energy_above_hull_meV_per_atom": 0, "magnetic_order": "none"}, "notes_on_the_results": {"notes": ["The remaining notes are on the crystal's structure and ground state.", "An estimate puts this formula's other structure higher. It rests on a stored DFT result in the DFT code's r²SCAN+rVV10, shifted by a fit to the scale of the DFT code's r²SCAN. Only the shift depends on a structure that a learned potential relaxed."]}, "run_times": {"this_property": ["r²SCAN DFPT Raman tensors and χ⁽²⁾ with their ground state (27 atoms, 45 k-points, 112-point k-mesh for the density and further k-points of its own for the field's response): 9.3 min on 16 vCPUs (Intel Xeon)."]}}